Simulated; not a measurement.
{"formula": "MgV2Br6", "space_group": "C2/m", "property": "relaxed structure and formation energy", "method": {"name": "r²SCAN+U+rVV10 (U = 1 eV on V)", "program": "dft", "known_error": "On oxides and halides with a U in our tests, it missed measured formation enthalpies by 0.03 eV per atom and volumes by 2% on average. Its competing phases and elements may have used any of our builds. Put on one zero, their energies agreed within 0.13 meV per atom in nine of ten, but about one magnetic run in fifty ended in another state."}, "notes": ["A learned potential took the relaxation's first steps, and DFT finished it. No distortion of lower symmetry was looked for, except any that an order of spins or orbitals brings, so the crystal may be unstable against one.", "The hull is built from a list of measured and predicted phases of these elements, in the same method. Most of those were relaxed by a learned potential and then loosely by DFT, which in a few left the potential's cell as it was.", "The energies of the metals with a U, and of O₂, F₂ and Cl₂, each have a shift that is fitted to measured formation enthalpies.", "A label such as Br1 counts that element's sites, in the structure's order.", "The formation energy is relative to hcp Mg, V's fitted energy and solid Br₂.", "Our list of phases has no other structure of this formula, so none was compared.", "Its gap is called direct or indirect in the zone of the magnetic cell, which is twice as large as the crystal's primitive cell and folds its bands.", "In our tests on five chlorides and bromides, the gap in r²SCAN with a U was up to 1.5 eV too narrow.", "r²SCAN+U+rVV10 can choose the wrong magnetic order, or give one to a crystal that really has none."], "caution": "Some of these results are doubtful; see the notes after them.", "values": {"formation_energy_eV_per_atom": -1.376, "energy_above_hull_meV_per_atom": 0, "band_gap_eV": 3.08, "gap_is_direct": true, "least_direct_gap_eV": 3.08, "density_g_per_cm3": 4.32, "volume_Å3_per_atom": 25.89, "magnetic_order": "antiferromagnetic", "kind_of_order_is_decided_in_this_method": true, "net_moment_μB_per_formula_unit": 0.0, "dimensions_of_bonding": 2, "is_polar": false, "nearest_neighbours_Å": {"V–Br": 2.65, "Mg–Br": 2.66}, "neighbours": {"Mg": "6 Br (4 at 2.66 and 2 at 2.67 Å) [MgBr₆ octahedron]", "V": "6 Br at 2.65 Å [VBr₆ octahedron]", "Br1": "2 V at 2.65 Å and 1 Mg at 2.67 Å", "Br2": "3 V at 2.65 Å", "Br3": "1 V at 2.65 Å and 2 Mg at 2.66 Å"}, "shortest_distances_of_other_pairs_Å": {"Mg–Mg": 3.78, "V–V": 3.78, "Mg–V": 3.81}, "lowest_mixture_of_other_formulas": [{"formula": "VBr2", "space_group": "P-3m1", "share_of_atoms": 0.5, "formation_energy_eV_per_atom": -1.209, "structure_is_from": "the Materials Project"}, {"formula": "Mg2VBr6", "space_group": "P-31m", "share_of_atoms": 0.5, "formation_energy_eV_per_atom": -1.544, "structure_is_by_analogy": true}], "energy_above_that_mixture_meV_per_atom": 0}, "structure": {"cell": {"a": 14.112, "b": 3.784, "c": 9.054, "beta": 105.44}, "sites": [["Mg", "2a", 0, 0, 0], ["V", "4i", 0.333, 0, 0.6659], ["Br", "4i", 0.0315, 0, 0.3038], ["Br", "4i", 0.3025, 0, 0.3646], ["Br", "4i", 0.3635, 0, 0.9678]], "relaxed_in": "r²SCAN+U+rVV10 (U = 1 eV on V)", "before_relaxation": {"source": "a calculated one from the Alexandria database", "space_group": "C2/m", "cell": {"a": 14.922, "b": 3.848, "c": 10.123, "beta": 112.93}, "sites": [["Mg", "2a", 0, 0, 0], ["V", "4i", 0.3343, 0, 0.667], ["Br", "4i", 0.0345, 0, 0.282], ["Br", "4i", 0.2973, 0, 0.3897], ["Br", "4i", 0.3639, 0, 0.9425]]}}, "notes_on_the_results": {"notes": ["Through its 6 Br, Mg shares edges with 2 Mg and 4 V. Through its 6 Br, V shares edges with 2 Mg and 4 V.", "The strongest bonds, judged by their lengths, form layers, and the shortest contact between those is Br–Br at 3.88 Å.", "In its magnetic order, a distortion strains the crystal by up to 0.3% and shifts atoms by up to 0.02 Å, which is averaged out in the structure that is given.", "Occupations of the d shells' natural orbitals, out of 1 for each spin, with U = 1 eV on V: V, majority 0.99 × 3, 0.17 × 2 and minority 0.13 × 2, 0.03 × 3."]}, "run_times": {"relaxation_and_ground_state": ["The learned potential PET-OMat, first guess at the structure, which DFT may not use (9 atoms): 13 s on 4 vCPUs (AMD EPYC).", "r²SCAN+U+rVV10 single point, 11 runs: from 7 s (9 atoms, 30 k-points, spin-polarised, light settings) to 14 s (18 atoms, 18 k-points, spin-polarised, light settings) on 4 vCPUs, summing to 1.8 min.", "r²SCAN+U+rVV10 single point, 13 runs (spin-polarised, light settings): from 4 s (18 atoms, 20 k-points) to 19 s (18 atoms, 45 k-points) on 16 vCPUs, summing to 94 s.", "r²SCAN+U+rVV10 relaxation, 6 runs (spin-polarised): from 6 s (9 atoms, 48 k-points, 2 steps) to 21 s (18 atoms, 24 k-points, 5 steps) on 16 vCPUs, summing to 88 s.", "r²SCAN+U+rVV10 single point with band energies, 2 runs (18 atoms, 96 k-points, spin-polarised): 30 s (bands at 24 k-points) and 44 s (bands at 106 k-points) on 16 vCPUs (AMD EPYC).", "Together these used 76 vCPU-minutes."]}}